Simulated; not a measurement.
{"formula": "Zr10RhSnSb4", "space_group": "I422", "property": "orbital make-up of the electronic states", "method": {"name": "r²SCAN, with Löwdin's projections of the states", "program": "our DFT code", "known_error": "In our tests on 61 crystals, our DFT code and VASP agreed within 0.05 eV on a centre and 1 point on a share nine times in ten, but another choice of orbitals often changes a share by 10 to 60% of itself, and typically moves a centre by 0.1 eV, or by 0.3 for an early metal's d and 0.7 for a metal's p."}, "notes": ["Our DFT code projects the states on free atoms' orbitals, made orthogonal by Löwdin's method, and our own script averages over energy, so counts and shares are approximate.", "A shell's centre is the mean energy of the middle 80% of its filled states, over all its element's atoms, and its marks are the means around their 10% and 90% points. Its count includes its share of the bonds, so a formally empty shell has one too.", "Energies are from the Fermi level, and states are counted down to −12 eV, or −17 for Zr 4d, Sn 5s, Sn 5p, Sb 5s and Sb 5p. A shell may have gaps between its marks, so its centre is a mean and needn't be a level. Weight in a distant band can pull a mark far out, and the centre too.", "Densities of states are of both spins, and are converged to about 5%, except beside narrow peaks and in dips. Those at the Fermi level are averaged over about 0.1 eV, so beside a steep edge they take in its tail.", "The rest of the states lies in shells that aren't named, such as most elements' outer s, or in no orbital, as between the atoms. Most metals' empty p shells aren't projected on, so their neighbours' counts and shares take in part of that weight.", "These states are calculated without spin–orbit coupling, which would split Sb 5p and Sn 5p."], "structure": {"cell": {"a": 11.17, "c": 5.588}, "sites": [["Zr", "4c", 0, 0.5, 0], ["Zr", "16k", 0.0772, 0.2167, 0.2441], ["Rh", "2a", 0, 0, 0], ["Sn", "2b", 0, 0, 0.5], ["Sb", "8j", 0.163, 0.663, 0.25]], "relaxed_in": "r²SCAN", "starting_structure": "a calculated one, made by putting other elements into a structure from the Materials Project or the Crystallography Open Database and relaxing it with the learned potential PET-OMat"}, "values": {"filled_shells": {"Zr 4d": {"electrons_per_atom": 3.2, "centre_eV": -1.69, "lower_mark_eV": -4.9, "upper_mark_eV": -0.3}, "Rh 4d": {"electrons_per_atom": 8.2, "centre_eV": -2.77, "lower_mark_eV": -3.7, "upper_mark_eV": -1.2}, "Sn 5s": {"electrons_per_atom": 1.3, "centre_eV": -8.34, "lower_mark_eV": -8.6, "upper_mark_eV": -5.5}, "Sn 5p": {"electrons_per_atom": 3.0, "centre_eV": -3.07, "lower_mark_eV": -4.9, "upper_mark_eV": -1.5}, "Sb 5s": {"electrons_per_atom": 1.5, "centre_eV": -10.21, "lower_mark_eV": -10.8, "upper_mark_eV": -8.5}, "Sb 5p": {"electrons_per_atom": 3.6, "centre_eV": -3.61, "lower_mark_eV": -5.0, "upper_mark_eV": -2.1}}, "states_at_the_fermi_level_per_eV_per_atom": 0.72, "mean_states_per_eV_per_atom_in_ranges_from_the_fermi_level": {"−1.5 to 0 eV": 0.95, "−0.3 to 0 eV": 0.94, "0 to 0.3 eV": 0.58, "0 to 1.5 eV": 0.67}, "shares_at_the_fermi_level_percent": {"Zr 4d": 79, "Rh 4d": 7, "Sb 5p": 3, "Sn 5p": 1, "the rest": 9}, "states_at_the_fermi_level_per_eV_per_atom_of_its_element": {"Zr 4d": 0.91, "Rh 4d": 0.79, "Sn 5s": 0.014, "Sn 5p": 0.16, "Sb 5s": 0.01, "Sb 5p": 0.078}}, "ground_state": {"method": "r²SCAN", "program": "our DFT code", "energy_above_hull_meV_per_atom": 24, "magnetic_order": "none"}, "notes_on_the_results": {"notes": ["Within 1.5 eV of the Fermi level the density of states, per eV and atom and averaged over about 0.1 eV, is highest (1.31) at −0.45 eV. It stays above half of that from −1.33 to +0.03 eV. Within 1.5 eV of the Fermi level it is lowest (0.23) at the lower end of that range."]}, "run_times": {"this_property": ["Our DFT code, r²SCAN single point with density of states (16 atoms, 7×7×7 k-mesh, 13×13×13 k-mesh for the density of states): 1.9 min on 16 vCPUs (AMD EPYC)."]}}